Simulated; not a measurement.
{"formula": "ZnNiVO(PO4)2", "space_group": "Pnma", "property": "band gap", "method": {"name": "HSE06, without phonons or spin–orbit coupling", "program": "dft", "known_error": "In our tests on 44 magnetic insulators of 3d metals, HSE06 missed the measured gap, mostly an edge of absorption, by 0.7 eV on average, and was usually too wide."}, "notes": ["Whether the gap is direct is judged in the zone of the magnetic cell, which is twice as large as the crystal's primitive cell and folds its bands.", "Excitations within a partly filled d shell can absorb light far below this gap.", "The remaining notes are on the crystal's structure and ground state.", "r²SCAN+U can choose the wrong magnetic order, or give one to a crystal that really has none."], "structure": {"cell": {"a": 13.941, "b": 6.179, "c": 7.365}, "sites": [["Zn", "4c", 0.2196, 0.25, 0.0682], ["Ni", "4a", 0, 0, 0], ["V", "4c", 0.1172, 0.25, 0.6486], ["P", "4c", 0.3063, 0.25, 0.6246], ["P", "4c", 0.4304, 0.25, 0.1456], ["O", "4c", 0.0111, 0.25, 0.4903], ["O", "4c", 0.0592, 0.25, 0.8514], ["O", "4c", 0.2296, 0.25, 0.4747], ["O", "4c", 0.2438, 0.25, 0.8004], ["O", "4c", 0.472, 0.25, 0.3371], ["O", "8d", 0.1396, 0.5602, 0.6209], ["O", "8d", 0.1359, 0.5361, 0.1161]], "relaxed_in": "r²SCAN+U (U = 2.4 eV on Ni and 1 eV on V)", "starting_structure": "a calculated one from the Materials Project"}, "values": {"band_gap_eV": 3.49, "gap_type": "indirect", "least_direct_gap_eV": 3.63, "sizes_of_the_largest_moments_within_atomic_spheres_μB": {"Ni": 1.71, "V": 0.77}}, "ground_state": {"method": "r²SCAN+U", "program": "dft", "energy_above_hull_meV_per_atom": 38, "band_gap_eV": 1.83, "magnetic_order": "antiferromagnetic"}, "run_times": {"this_property": ["HSE06 single point with band energies (112 atoms, 4 k-points, bands at 3 k-points, spin-polarised): 8.5 min on 32 vCPUs (Intel Xeon)."]}}